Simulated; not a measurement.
{"property": "capture of carriers at a defect's level", "host": "zinc-blende GaAs", "formula": "GaAs", "space_group": "F-43m", "defect": "S on a site of As next to a vacancy of As", "symbol": "S_As–v_As", "level": "(+2/+1)", "series": ["Capture at the levels of S_As–v_As in zinc-blende GaAs", "Capture at the (+2/+1) level of S_As in zinc-blende GaAs, alone and with a neighbouring defect", "Capture at the (+2/+1) level of v_As in zinc-blende GaAs, alone and with a neighbouring defect"], "method": "Every value is calculated by DFT, and not measured, in our plane-wave PAW DFT code. Each is under its method's name: the screened hybrid HSE06; DD-r²SCAN, which is r²SCAN with a share of 1/ε∞ = 0.086 of unscreened exact exchange; the middle-range hybrid HISS; or plain r²SCAN, whose gap is too narrow. The cell has 216 sites, on r²SCAN's lattice, with one mean-value k-point and smooth cutoffs centred on 300 eV (HSE06 and HISS) and 360 eV (DD-r²SCAN and r²SCAN). The defect's runs and the band edges take large frozen cores for As. Each charge's start came from a search of many sites, shapes and spins in r²SCAN and HSE06, on an earlier build. HSE06 relaxed those starts. To find two states that a downhill path joins, one charge's structure is then given the other charge and relaxed. Each method relaxed both states at those spins, and followed each along the line through the minima, with closed shells kept unpolarised. Lower electronic states were searched for at both minima's structures, and not at the other points. The points take a looser SCF tolerance than the default, which moved a test's energy by under 0.2 meV. Where the carrier leaves its orbital on the defect, the difference of the two curves is extended as a straight line. Levels have Kumagai and Oba's correction (Phys. Rev. B 89, 195205), and count from that method's own band edges. The ions beyond the cell are added, as a second vibration that a point charge displaces, to the relaxation energies, Huang–Rhys factors, light, barriers and cross-sections. Cross-sections follow Alkauskas, Yan and Van de Walle (Phys. Rev. B 90, 075202), on each method's anharmonic curves. All take HSE06's electron–phonon coupling with the bands within 26 meV of the edge, uncorrected for the cell's charge, and a point charge's Sommerfeld factor at HSE06's harmonic mean mass. That analysis is by our own code. There is no spin–orbit coupling, dispersion term, vibrational entropy or narrowing of the gap by vibrations.", "lab_check": {"result": "This kind missed most of the marks that were set before it was compared with measurements. Only its levels passed. The figures are HSE06's, mostly for Si, Ge and GaN, and no gate oxide or silicon nitride was checked.", "levels": "Passed in HSE06 and DD-r²SCAN, and missed in the other two. 55 of 57 were found, and missed by 0.13 eV on average (10% of the gap), and by up to 0.67. DD-r²SCAN's missed by 0.13, HISS's by 0.18 and r²SCAN's by 0.28. Differences within a host missed by 0.14 eV, which is 90% of their mean size, though those over 0.2 eV had the right sign in 93% of pairs. The only three in oxides (Ga₂O₃ and ZnO) were all about 0.4 eV too shallow (34 to 71% of their depth). HSE06's gaps of GaN and AlN are 8% too narrow, and the other hybrids' 5 to 16% too wide. Oxides' gaps may be further off.", "relaxation_energies": "Missed. 20 were too large by 0.17 eV on average (53% of the measured mean), as an offset and not a factor, and the other hybrids' were larger still. In GaN about 0.07 eV of that comes from how the measured ones are defined. Changes within a host were good to 28%, and those over 0.1 eV had the right sign in 96% of pairs. Ten phonon energies were 37% too low, largely as they leave out the ions beyond the cell.", "light": "Missed. All 16 energies were too low, by 0.45 eV on average (17%; DD-r²SCAN's missed by 12% and HISS's by 11%) and by up to 1.3 in ZnO, though changes over 0.2 eV within a host all had the right sign. Ten widths in GaN were within 11% on average, but their order was unreliable.", "cross_sections": "Missed badly. 30 of 44 got a value. The 16 that release under three times their relaxation energy were off by a median factor of 10, and by up to 10⁵. The other 14 were off by a median factor of about 6,000, and by up to 10¹⁰ or more, nearly all too low, as were all 7 at attractive centres.", "barriers": "Missed. The cross-sections' own had a value for only 11, which missed by 0.02 eV on average, or as much as their size. Of the 16 classical barriers on the curves, 8 were under 0.1 eV, and the rest were 0.12 to 2.3 eV. So a high barrier or a small cross-section here doesn't show that the real capture is slow."}, "known_error": "A random sample, of 69 levels of 25 defects, was repeated in HSE06 in a cell about twice as large, at one k-point. In gaps over 2 eV the levels moved by 0.3% of the gap on average, the relaxation energies by 1.5% of their mean and the barriers by 5% of theirs. In narrower gaps those were 1.3%, 7% and 27%, the last mostly in a few cases. Cross-sections typically moved under twofold, but at worst by over 10⁵ (in Ge). By the later, fuller set of those repeats, about one in nine distances between the minima, and one in seven Huang–Rhys factors, moved by 10% or more. Searching 26 crossings in all coordinates changed their barriers by about 20% of their mean, and lowered 5 by over 0.1 eV. In a small cell, VASP's HSE06 repeated 172 sums of the two relaxation energies to 0.3% of their mean in the wider gaps, and to 0.5% in the narrower. In one more it ended in another electronic state, and was 55% higher. A barrier that rests on an extended curve is rough. Searching 61 defects again, with three times the random moves, found a lower state at 7 of their 183 stable charges (4%).", "definitions": "Q is the mass-weighted distance along the straight line from the higher charge's minimum (x = 0) to the lower's (x = 1). A charge's relaxation energy is its energy at the other's structure above its own minimum. Its phonon energy is from the cell's curvature along Q about that minimum, and its Huang–Rhys factor counts the phonons in its relaxation. A barrier on the curves is the least classical energy at which the two states meet, with the carrier at its band's edge. Tunnelling or a crossing off the line can make a real activation energy far lower, and a repulsive centre's field adds to it. Marcus's is (released − λ)²/4λ, for the mean relaxation energy λ, where the two are within twofold. A capture is inverted if it releases more than the final charge's relaxation energy. Light's energies are vertical ones, between the level and that band's edge. They're given where they lie in the gap and both charges keep the carrier on the defect, and don't show that it glows. A width is at half height, for a Gaussian. It takes one vibration along the line for all those in the cell, and so is narrower than they would give wherever soft and stiff ones both take part. A cross-section is for direct capture by many phonons alone, into one final structure, and is the coefficient over √(3kT/m), with the density-of-states mass. It leaves out capture through excited or hydrogen-like states, other vibrations, Auger capture and light, so a real one can be far larger. The carrier is taken to be in its band, though many oxides trap holes by themselves. A host's atom between the sites, with an empty site beside it, has sometimes just swung aside by about 1 Å, with its bonds whole. A small v is a vacancy.", "notes_with_values_in_HSE06_unless_they_name_another_method": ["Some of these results are doubtful; see the notes after them."], "band_gap_eV": {"HSE06": 1.35, "DD-r²SCAN": 1.35, "HISS": 1.72, "r²SCAN": 0.96}, "level_above_valence_band_eV": {"HSE06": 0.57, "DD-r²SCAN": 0.51, "HISS": 0.79, "r²SCAN": 0.3}, "distance_between_the_minima_u½Å": {"HSE06": 8.86, "DD-r²SCAN": 9.02, "HISS": 9.28, "r²SCAN": 8.89}, "longest_move_of_an_atom_Å": {"HSE06": 0.79, "DD-r²SCAN": 0.81, "HISS": 0.76, "r²SCAN": 0.8}, "part_of_each_relaxation_energy_from_ions_beyond_the_cell_eV": 0.01, "states": [{"charge": 2, "net_spin_μB": 0, "structure_in_HSE06": "One S lies on a 4-fold site of As, with 4 Ga at 2.44 to 2.61 Å. A 4-fold site of As is empty, 3.99 Å from the S.", "relaxation_energy_eV": {"HSE06": 0.6, "DD-r²SCAN": 0.58, "HISS": 0.58, "r²SCAN": 0.54}, "phonon_energy_meV": {"HSE06": 12, "DD-r²SCAN": 12, "HISS": 10, "r²SCAN": 12}, "Huang_Rhys_factor": {"HSE06": 50.0, "DD-r²SCAN": 48.0, "HISS": 59.0, "r²SCAN": 45.0}}, {"charge": 1, "net_spin_μB": 1, "structure_in_HSE06": "One S lies on a 4-fold site of As, with 3 Ga at 2.37 to 2.39 Å. One Ga lies between the sites, with 2 As at 2.55 to 2.67 Å and 2 Ga at 2.73 to 3.05 Å. A 4-fold site of As is empty, 4.06 Å from the S and 1.48 Å from the Ga. A 4-fold site of Ga is empty, 2.52 Å from the S and 1.20 Å from the Ga. The two empty sites are 2.45 Å apart. Those two atoms are 3.46 Å apart.", "relaxation_energy_eV": {"HSE06": 0.52, "DD-r²SCAN": 0.53, "HISS": 0.6, "r²SCAN": 0.5}, "phonon_energy_meV": {"HSE06": 15, "DD-r²SCAN": 15, "HISS": 16, "r²SCAN": 15}, "Huang_Rhys_factor": {"HSE06": 34.0, "DD-r²SCAN": 34.0, "HISS": 38.0, "r²SCAN": 33.0}}], "electron_capture": {"reaction": "S_As–v_As(+2) + e⁻ → S_As–v_As(+1)", "centre": "attractive", "energy_released_eV": {"HSE06": 0.78, "DD-r²SCAN": 0.83, "HISS": 0.93, "r²SCAN": 0.66}, "barrier_rests_on_an_extended_curve_in": "HSE06, DD-r²SCAN, HISS and r²SCAN", "barrier_on_the_curves_eV": {"HSE06": "0.0 to 0.1, by where the extension begins", "DD-r²SCAN": 0.01, "HISS": "0.2 to 0.6, by where the extension begins", "r²SCAN": 0.0}, "Marcus's_barrier_eV": {"HSE06": 0.02, "DD-r²SCAN": 0.03, "HISS": 0.05, "r²SCAN": 0.01}, "emitted_light_eV": {"HSE06": 0.26, "DD-r²SCAN": 0.3, "HISS": 0.32, "r²SCAN": 0.15}, "its_width_at_0_K_eV": {"HISS": 0.07}, "absorbed_light_that_frees_the_carrier_eV": {"HISS": 1.5}, "doubts_on_the_cross_section": "An attractive centre often captures much faster through its hydrogen-like states.", "direct_multiphonon_cross_section_at_300_K_cm²": {"DD-r²SCAN": 7.4e-15, "r²SCAN": 1e-14}, "in_HSE06": {"coupling_eV_per_u½Å": 0.0027, "coupling_taken_at": "S_As–v_As(+1)", "Sommerfeld_factor_at_300_K": 5.9}}, "hole_capture": {"reaction": "S_As–v_As(+1) + h⁺ → S_As–v_As(+2)", "centre": "repulsive", "energy_released_eV": {"HSE06": 0.57, "DD-r²SCAN": 0.51, "HISS": 0.79, "r²SCAN": 0.3}, "barrier_on_the_curves_eV": {"HSE06": 0.0, "DD-r²SCAN": 0.01, "HISS": 0.08, "r²SCAN": 0.07}, "Marcus's_barrier_eV": {"HSE06": 0.0, "DD-r²SCAN": 0.0, "HISS": 0.02, "r²SCAN": 0.02}, "emitted_light_eV": {"HISS": 0.21}, "its_width_at_0_K_eV": {"HISS": 0.13}, "absorbed_light_that_frees_the_carrier_eV": {"HSE06": 1.09, "DD-r²SCAN": 1.05, "HISS": 1.39, "r²SCAN": 0.81}, "no_cross_section": "No usable electron–phonon coupling was obtained."}, "agreement_between_methods": {"the_level_lies": {"in the gap's lower half": "HSE06, DD-r²SCAN, HISS and r²SCAN"}, "the_lower_barrier_on_the_curves_is": {"neither, within 0.05 eV or both too high": "DD-r²SCAN", "the electron's": "r²SCAN"}, "the_electron's_capture_is": {"inverted": "HSE06, DD-r²SCAN, HISS and r²SCAN"}, "the_hole's_capture_is": {"not inverted": "HSE06, DD-r²SCAN and r²SCAN", "inverted": "HISS"}, "range_of_λ_among_the_hybrids_as_percent_of_its_mean": 6}, "atoms_in_HSE06": {"orbital_that_takes_the_carrier": "By Löwdin's projections at x = 0.43 and one k-point, which can make like atoms differ, it has 32% on Ga7 (mostly p), 15% on Ga1 (mostly p) and 8% on Ga2 (mostly p), and 13% on the half of the atoms that is furthest from the defect.", "bonds_and_near_distances_that_change_most_Å_from_+2_to_+1": ["Ga7–Ga1 4.067 → 2.734", "S1–Ga1 2.608 → 3.460", "Ga7–Ga6 4.709 → 4.354", "Ga7–Ga2 4.260 → 3.920", "Ga7–As3 2.395 → 2.497", "Ga6–Ga1 3.974 → 3.876", "Ga5–S1 2.484 → 2.393", "Ga3–S1 2.435 → 2.371", "Ga7–As2 2.396 → 2.453"], "shortest_distances_between_a_vacancy's_neighbours_Å": ["Ga–Ga 3.06 → 3.05 (4.01 in the perfect crystal)", "Ga–Ga 4.07 → 2.73 (4.01 in the perfect crystal)", "Ga–Ga 3.97 → 3.88 (4.01 in the perfect crystal)", "Ga–Ga 4.26 → 3.92 (4.01 in the perfect crystal)", "Ga–Ga 4.17 → 4.21 (4.01 in the perfect crystal)", "Ga–Ga 4.71 → 4.35 (4.01 in the perfect crystal)"], "columns": "atom | place at x = 0, in Å from the defect's middle | move to x = 1, in Å | moments at x = 0 and 1, in μB | Bader charges likewise", "nearest_atoms": ["S1 | -0.02 1.42 -1.40 | -0.01 0.04 -0.06 | 0.00 0.01 | -0.99 -0.97", "Ga1 | 1.02 -0.14 0.41 | 0.20 -0.55 0.54 | 0.00 0.19 | 0.52 0.39", "Ga2 | -1.15 0.00 2.56 | -0.08 0.01 0.07 | 0.00 0.17 | 0.62 0.60", "Ga3 | -1.38 0.03 -2.87 | 0.02 0.05 0.00 | 0.00 0.00 | 0.92 0.94", "Ga4 | -1.42 2.88 -0.05 | 0.03 -0.02 -0.05 | 0.00 0.00 | 0.91 0.93", "Ga5 | 1.42 2.84 -2.84 | -0.07 -0.01 0.00 | 0.00 0.00 | 0.90 0.93", "Ga6 | -1.61 -3.05 -0.24 | -0.01 0.00 0.00 | 0.00 0.01 | 0.74 0.74", "Ga7 | 1.71 -3.11 3.10 | -0.15 0.37 -0.38 | 0.00 0.17 | 0.75 0.60", "As1 | 2.88 -4.29 1.38 | 0.03 -0.01 0.02 | 0.00 0.06 | -0.80 -0.80", "As2 | 2.88 -1.38 4.27 | 0.02 -0.03 0.01 | 0.00 0.05 | -0.80 -0.80", "As3 | -0.01 -4.29 4.27 | 0.08 0.14 -0.14 | 0.00 0.00 | -0.80 -0.79"]}, "curves_in_HSE06": {"columns": "x | Q in u½Å | the cell's energy in eV above its own minimum, of S_As–v_As(+2) | of S_As–v_As(+1). Brackets mark a point that the curve leaves out, as one charge's electrons are changing their state there or before it, and a dash one that wasn't obtained.", "points": ["-0.88 | -7.76 | 2.696 | (3.311)", "-0.72 | -6.41 | 1.483 | (2.110)", "-0.54 | -4.83 | 0.665 | (1.281)", "-0.37 | -3.25 | 0.245 | (0.831)", "0.00 | 0.00 | 0.000 | (0.506)", "0.14 | 1.27 | 0.022 | (0.475)", "0.29 | 2.53 | 0.080 | 0.390", "0.43 | 3.80 | 0.160 | 0.287", "0.57 | 5.06 | 0.254 | 0.188", "0.71 | 6.33 | 0.356 | 0.100", "0.86 | 7.60 | 0.463 | 0.031", "1.00 | 8.86 | 0.587 | 0.000", "1.32 | 11.74 | 1.195 | 0.381", "1.39 | 12.30 | 1.459 | 0.623", "1.52 | 13.45 | 2.333 | 1.475", "1.62 | 14.38 | 3.559 | 2.701"]}, "host_crystal": {"primitive_cell_Å": ["2.8340 -2.8341 0.0000", "-2.8340 0.0000 -2.8340", "2.8340 2.8341 0.0000"], "supercell_matrix": [[3, 6, 3], [3, 0, 3], [3, 0, -3]], "nearest_image_Å": 17, "means_over_directions_in_r²SCAN": {"optical_permittivity": 11.67, "static_permittivity": 13.6, "mean_longitudinal_optical_phonon_meV": 36}, "masses_of_one_band_and_valley_in_HSE06": {"electron": {"density_of_states": 0.061, "harmonic_mean": 0.061}, "hole": {"density_of_states": 0.58, "harmonic_mean": 0.13}}}, "notes_on_the_results": {"notes_with_values_in_HSE06_unless_they_name_another_method": ["S_As–v_As(+1) is never the lowest charge (a negative U), by at least 0.11 eV: +2 and 0 are equal at 0.46 eV from the valence band's edge.", "In the search for starts this pair at +2 lay above its separated parts at every Fermi level, so there it isn't bound, and would last only while they can't move.", "In HSE06 the range of the electron's barrier includes an extension from a point at which two orbitals seem to mix, which tends to be too high.", "In HSE06, DD-r²SCAN and r²SCAN the carrier changes its orbital on the defect between the minima. The curves keep to one orbital, so barriers beyond that change are less sure.", "In HSE06, DD-r²SCAN, HISS and r²SCAN an atom moves by over 0.6 Å, so one straight vibration describes the change only roughly.", "In HISS an atom ended over 0.25 Å from its start, so the values are for another structure than HSE06's.", "In this host bonds that should be equal can come out slightly unequal. "]}, "run_times": ["HSE06 relaxation and search for lower electronic states in our DFT code, 3 runs (215 atoms): 25 to 48 s each on one H100.", "HSE06 in our DFT code: both charges' relaxations, the points of both curves, and the searches for lower electronic states (215 atoms): 307 s on one H100.", "HSE06 relaxation of the perfect supercell, and band edges in the primitive cell, in our DFT code (216 atoms): 13 s on one H200.", "HSE06 electron–phonon couplings with the band edges in our DFT code (215 atoms): 208 s on one H100.", "DD-r²SCAN in our DFT code: both charges' relaxations, the points of both curves, and the searches for lower electronic states (215 atoms): 438 s on one H100.", "DD-r²SCAN relaxation of the perfect supercell, and band edges in the primitive cell, in our DFT code (216 atoms): 17 s on one H100.", "HISS in our DFT code: both charges' relaxations, the points of both curves, and the searches for lower electronic states (215 atoms): 383 s on one H100.", "HISS relaxation of the perfect supercell, and band edges in the primitive cell, in our DFT code (216 atoms): 24 s on one H100.", "r²SCAN in our DFT code: both charges' relaxations, the points of both curves, and the searches for lower electronic states (215 atoms): 2,937 s on 32 vCPUs (AMD EPYC 9755).", "r²SCAN relaxation of the perfect supercell, and band edges in the primitive cell, in our DFT code (216 atoms): 34 s on 32 vCPUs (AMD EPYC)."]}